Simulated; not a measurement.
{"formula": "PbGdF5", "space_group": "C2/c", "property": "band gap", "method": {"name": "HSE06, without phonons or spin–orbit coupling, but for the values that name the coupling", "program": "dft", "known_error": "In our tests on ten halides of Tl or Pb, HSE06 without spin–orbit coupling missed the measured gap by 0.3 eV on average, either way."}, "notes": ["The least direct gap is taken within one spin.", "HSE06's band edges were sought on its k-mesh, at points where the ground state's bands lie at or near their edges, and where its own levels pointed to a narrower gap. So a place that symmetry doesn't fix is usually taken from those bands, and is only rough.", "That is with the moments along c, and is only an estimate, since a magnet's band edges may be other states in the two methods.", "Coordinates of k are in the reciprocal axes of the conventional cell.", "The remaining notes are on the crystal's structure and ground state.", "r²SCAN can choose the wrong magnetic order, or give one to a crystal that really has none."], "caution": "The crystal's structure or ground state is in some doubt; see the notes after the results.", "structure": {"cell": {"a": 4.341, "b": 15.986, "c": 5.815, "beta": 93.09}, "sites": [["Pb", "4e", 0, 0.1786, 0.25], ["Gd", "4e", 0, 0.4243, 0.25], ["F", "4e", 0, 0.8754, 0.25], ["F", "8f", 0.0074, 0.3088, 0.0021], ["F", "8f", 0.2335, 0.4614, 0.601]], "relaxed_in": "r²SCAN", "starting_structure": "a calculated one, made by putting other elements into a structure from the Materials Project or the Crystallography Open Database and relaxing it with the learned potential PET-OMat"}, "values": {"band_gap_eV": 6.53, "gap_type": "indirect", "valence_top_at": "near k = (0.41, 1, 0.43)", "conduction_bottom_at": "near k = (0.04, 1, 0.34)", "least_direct_gap_eV": 6.69, "least_direct_gap_at": "near k = (0.04, 1, 0.34)", "band_gap_with_spin_orbit_eV": 6.02}, "ground_state": {"method": "r²SCAN", "program": "dft", "energy_above_hull_meV_per_atom": 10, "band_gap_eV": 5.57, "band_gap_with_spin_orbit_eV": 5.06, "magnetic_order": "ferromagnetic", "kind_of_order_is_decided_in_this_method": false}, "notes_on_the_results": {"notes": ["Both edges belong to the majority spin.", "The gap with spin–orbit coupling is HSE06's, less the 0.51 eV that the coupling takes from the gap in r²SCAN on this structure.", "The remaining notes are on the crystal's structure and ground state.", "The magnetic order is undecided, since the lowest states are too close to rank with confidence.", "The gap depends on the order: in r²SCAN and on the same k-points, another state, with opposed spins and no net moment, has a gap that is 0.06 eV wider."]}, "run_times": {"this_property": ["HSE06 single point with band energies (14 atoms, 36 k-points, bands at 8 k-points, spin-polarised): 27 s on 16 vCPUs (AMD EPYC)."]}}